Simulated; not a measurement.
{"subject": "4H-SiC with Pb on 2.78% of the C sites (1.3×10²¹ cm⁻³)", "series": ["Dopants on 2.78% of the C sites of 4H-SiC (1.3×10²¹ cm⁻³)", "Pb on C in 4H-SiC"], "host": {"name": "4H-SiC", "space_group": "P6_3mc", "conventional_vectors_ang": {"a": [1.539, -2.665, 0.0], "b": [-3.078, 0.0, 0.0], "c": [0.0, 0.0, -10.077]}, "about": "Its lattice was relaxed beforehand in our DFT code, with r²SCAN.", "conduction_edge_at": "M", "valence_edge_at": "Γ"}, "cell": {"about": "One neutral dopant in a periodic cell with the undoped lattice, so the dopants form an ordered array, all of them substitutional, with no pairs, clusters or compensating defects. It doesn't show whether so much can be dissolved, or how much of it would be active in a real sample. In particular, one neutral dopant can't form a negative DX centre by taking another's electron.", "formula": "Si36C35Pb", "nearest_dopants_apart_ang": 9.2, "vectors_ang": [[9.233, 0.0, 0.0], [-4.617, 7.996, 0.0], [0.0, 0.0, 10.077]]}, "structure": {"method": "r²SCAN in VASP 6.6.1 (our patched build), on a k-mesh of 3×3×3, through Γ, with our own optimiser. PBEsol first relaxed 12 starts with no symmetry in a cell of 72 atoms: the dopant on each of the 2 distinct sites, and on the best one or two, with its neighbours moved out or in, with a bond broken in either of two ways, and shaken. r²SCAN then relaxed the lowest few there, each with the symmetry that it nearly had, and the best once more with no symmetry and a bond stretched. A form with less symmetry is taken only if it's lower by about 0.03 eV. In r²SCAN, a dopant whose valence differs from the replaced atom's began with a moment, and unless one is given lost it, or was lower without it. A hybrid's own relaxation, which wasn't run, might trap a carrier that this leaves free.", "site": "C 2b, beside 4 Si (hexagonal)", "point_group": "3m", "keeps_the_site's_symmetry": true, "dopant's_move_ang": 0.03, "bonds_ang": ["Si 2.287", "Si 2.287", "Si 2.287", "Si 2.302"], "the_replaced_atom's_bonds_ang": ["Si 1.883", "Si 1.883", "Si 1.883", "Si 1.895"], "atoms_near_the_dopant_ang": ["Pb 0.000 0.000 0.000", "Si 1.851 1.069 0.814", "Si -1.851 1.069 0.814", "Si 0.000 -2.138 0.814", "Si 0.000 0.000 -2.302", "C -1.573 2.725 0.029", "C 1.573 -2.725 0.029", "C 3.146 0.000 0.029", "C 1.573 2.725 0.029", "C -3.146 0.000 0.029", "C -1.573 -2.725 0.029", "C 1.593 0.920 -2.599", "C -1.593 0.920 -2.599", "C 0.000 -1.839 -2.599", "C 1.590 0.918 2.650", "C -1.590 0.918 2.650", "C 0.000 -1.836 2.650", "Si -1.547 2.661 -1.869", "Si 1.531 -2.670 -1.869", "Si 3.078 0.009 -1.869", "Si 1.547 2.661 -1.869", "Si -3.078 0.009 -1.869", "Si -1.531 -2.670 -1.869", "Si 0.000 3.554 0.655", "Si 3.078 -1.777 0.655", "Si -3.078 -1.777 0.655", "Si 1.551 -0.895 3.184", "Si 0.000 1.791 3.184", "Si -1.551 -0.895 3.184"], "other_forms": [{"energy_over_it_eV": 0.06, "site": "C 2a, beside 4 Si (quasi-cubic)", "point_group": "3m", "keeps_the_site's_symmetry": true, "dopant's_move_ang": 0.07, "bonds_ang": ["Si 2.292", "Si 2.293", "Si 2.293", "Si 2.293"]}], "notes": ["Another site or form lies close, and the other methods might prefer it."]}, "lattice_strain": {"method": "r²SCAN in VASP 6.6.1 (our patched build): the doped cell's stress, less the undoped cell's and corrected for the plane waves' cutoff and the forces left on its atoms, over the host's stiffness. This is the strain that would free the cell, to first order, averaged over the dopant's orientations. It includes the free carriers' own effect. The bands below are at the undoped lattice, and the gap's further change is the undoped host's under this strain, in r²SCAN.", "known_error": "Against measured lattices, for 17 dopants in Si, Ge, diamond, GaAs, GaSb and two oxides, the median error in the strain over the dopants' density was 0.25 Å³, or 9%, with every sign right, which passed our check. In those oxides, Nb's in SrTiO₃ was 1% too large, and Sn's in In₂O₃ 37% too small. It has no layered host.", "mean_linear_strain_percent": 1.156, "by_axis_percent": {"across c": 1.129, "along c": 1.209}, "linear_strain_over_the_dopants'_density_ang3": 8.6, "gap's_further_change_eV": -0.021}, "bands": {"method": "Each method is a self-consistent run in VASP 6.6.1 (our patched build) on the structure above, with a Gaussian smearing of 0.08 eV and no spin–orbit coupling. Our own script unfolds its orbitals by projecting them on the host's Bloch states. A doped cell's band edge is where most of the weight of the host's edge state has gone, so the dopant's own states may lie in the gap beyond it. Where the dopant splits degenerate states, an edge or valley is the mean of those that fold onto one k-point of the cell. Changes are from the same cell with no dopant, and an edge's own shift is against the mean potential at the cores of the host's atoms beyond the dopant's neighbours. A share on an atom is that of the weight within all the atoms' spheres. Carriers count as free where over half of their orbital (or 35%, if that gives a whole number of them) lies on the host's few states nearest the edge, or nearly all on its nearest dozen, and the edge itself holds some. Two filled orbitals that share one such state evenly count as one. The plane waves reach 430 eV, with the PAW files C_GW, Pb_d_GW and Si_GW. HSE06 takes Pb_d for the dopant. The array folds host states near the conduction edge onto each other, and the dopant's self-consistent potential mixes them. The scattering potential is the root-mean-square matrix element between those that first become nearly level, about 0.40 eV from the edge and 0.79 Å⁻¹ apart, times the cell's volume. Where a second band is nearly level at the same wavevector, the mean includes the element with it too, which may be zero by symmetry. In the Born approximation the rate of scattering between them goes as its square. It isn't a mobility, and says nothing of scattering between other states. It's left out where the dopant mixes them strongly with further levels. Levels are from the doped cell's valence edge, and their ranges are over the k-points that were run. The dopant's own are the states with over a quarter of their weight on it, within the energies that were looked at.", "known_error": "For 11 isovalent dopants in tetrahedral hosts and In₂O₃, HSE06's change of gap, with the lattice free, always had the measured sign, and a median error of 0.02 eV, or 18% (15 to 34% in the meta-GGAs). It missed our check on the differences between one host's dopants. In our tests on F in ZnO and Al in Si, a cutoff of 620 eV with finer grids moved the meta-GGAs' change of gap, Fermi level and mass by at most 1%. For Al in 54 atoms of Si, a finer k-mesh moved HSE06's by 3%, 1% and under 1%. The array's shape matters. For 147 dopants in two shapes of cell, scaled to one concentration, r²SCAN's change of gap differed by a median of 0.012 eV (28% of it), and for one in ten by over 0.04 eV, or more than its own size.", "HSE06, a screened hybrid": {"k_mesh": "2×2×2, shifted off Γ", "spin": "It was run without spin.", "outcome": "It gives no free carriers.", "undoped_gap_eV": 3.137, "gap_change_eV": 0.155, "conduction_edge": {"shift_eV": -0.065, "weight_kept_percent": 90, "on_the_dopant_percent": 5.1, "split_between": [{"shift_eV": -0.092, "weight_percent": 76}, {"shift_eV": 0.08, "weight_percent": 14}]}, "valence_edge": {"shift_eV": -0.22, "weight_kept_percent": 79, "on_the_dopant_percent": 1.1, "split_between": [{"shift_eV": -0.22, "weight_percent": 78}, {"shift_eV": 1.624, "weight_percent": 15}]}, "gap_between_the_cell's_filled_and_empty_bands_at_the_k_points_run_eV": 1.421, "conduction_band_at_the_level_that_one_electron_for_each_dopant_would_reach": {"slope_over_the_undoped_band's": 0.98, "at_each_pair_of_k_points": [0.97, 1.01, 0.97, 0.98], "with_only_the_seven_nearest_put_down_to_the_array": 0.97, "with_the_array's_own_slowing": 0.85, "weight_kept_percent": 77, "on_the_dopant_percent": 4.5, "mostly_in_its_shell": "p", "on_the_replaced_atom_when_undoped_percent": 0.7}, "scattering_potential_for_electrons_eV_ang3": 76.0, "impurity_bands_in_the_gap": [{"range_at_its_few_k_points_eV": [0.53, 0.84], "on_the_dopant_percent": 36, "on_its_neighbours_percent": 24, "can_hold_electrons": 2}, {"range_at_its_few_k_points_eV": [0.92, 1.84], "on_the_dopant_percent": 31, "on_its_neighbours_percent": 21, "can_hold_electrons": 2}, {"range_at_its_few_k_points_eV": [1.22, 1.84], "on_the_dopant_percent": 32, "on_its_neighbours_percent": 22, "can_hold_electrons": 2}], "dopant's_own_levels": [{"shell": "p", "range_at_its_few_k_points_eV": [0.56, 0.92], "on_the_dopant_percent": 34}], "energies_looked_at_eV": [-1.2, 6.8], "notes": ["The cell's own gap is narrower than that between these edges, since other states lie between them.", "Its k-mesh is too coarse to give a wide band's mean level or filling, and may part one such band into several entries."]}, "r²SCAN, a meta-GGA": {"k_mesh": "6×6×6, shifted off Γ", "spin": "It was run without spin.", "outcome": "It gives no free carriers.", "undoped_gap_eV": 2.605, "gap_change_eV": 0.148, "conduction_edge": {"shift_eV": -0.063, "weight_kept_percent": 89, "on_the_dopant_percent": 5.6, "split_between": [{"shift_eV": -0.088, "weight_percent": 77}, {"shift_eV": 0.093, "weight_percent": 12}]}, "valence_edge": {"shift_eV": -0.211, "weight_kept_percent": 78, "on_the_dopant_percent": 1.2, "split_between": [{"shift_eV": -0.211, "weight_percent": 78}, {"shift_eV": 1.554, "weight_percent": 15}]}, "gap_between_the_cell's_filled_and_empty_bands_at_the_k_points_run_eV": 0.963, "conduction_band_at_the_level_that_one_electron_for_each_dopant_would_reach": {"slope_over_the_undoped_band's": 0.98, "at_each_pair_of_k_points": [0.96, 1.01, 0.97, 0.98], "with_only_the_seven_nearest_put_down_to_the_array": 0.96, "with_the_array's_own_slowing": 0.83, "weight_kept_percent": 75, "on_the_dopant_percent": 4.9, "mostly_in_its_shell": "p", "on_the_replaced_atom_when_undoped_percent": 0.7}, "scattering_potential_for_electrons_eV_ang3": 80.0, "impurity_bands_in_the_gap": [{"mean_eV": 0.71, "range_eV": [0.5, 0.78], "filled_percent": 100, "on_the_dopant_percent": 33, "on_its_neighbours_percent": 23, "can_hold_electrons": 2}, {"mean_eV": 1.05, "range_eV": [0.83, 1.76], "filled_percent": 100, "on_the_dopant_percent": 31, "on_its_neighbours_percent": 21, "can_hold_electrons": 2}, {"mean_eV": 1.46, "range_eV": [1.07, 1.77], "filled_percent": 100, "on_the_dopant_percent": 32, "on_its_neighbours_percent": 21, "can_hold_electrons": 2}], "dopant's_own_levels": [{"shell": "p", "lies": "in the gap", "mean_eV": 1.07, "range_eV": [0.5, 1.76], "filled_percent": 100, "on_the_dopant_percent": 32}], "energies_looked_at_eV": [-1.2, 6.3], "notes": ["The cell's own gap is narrower than that between these edges, since other states lie between them."]}, "TASK, a meta-GGA made for band gaps": {"k_mesh": "6×6×6, shifted off Γ", "spin": "It was run without spin.", "outcome": "It gives no free carriers.", "undoped_gap_eV": 2.955, "gap_change_eV": 0.128, "conduction_edge": {"shift_eV": -0.087, "weight_kept_percent": 89, "on_the_dopant_percent": 5.9, "split_between": [{"shift_eV": -0.116, "weight_percent": 78}, {"shift_eV": 0.139, "weight_percent": 10}]}, "valence_edge": {"shift_eV": -0.215, "weight_kept_percent": 78, "on_the_dopant_percent": 1.2, "split_between": [{"shift_eV": -0.215, "weight_percent": 78}, {"shift_eV": 1.673, "weight_percent": 15}]}, "gap_between_the_cell's_filled_and_empty_bands_at_the_k_points_run_eV": 1.166, "conduction_band_at_the_level_that_one_electron_for_each_dopant_would_reach": {"slope_over_the_undoped_band's": 0.96, "at_each_pair_of_k_points": [0.88, 1.02, 0.96, 0.97], "with_only_the_seven_nearest_put_down_to_the_array": 0.95, "with_the_array's_own_slowing": 0.77, "weight_kept_percent": 71, "on_the_dopant_percent": 5.2, "mostly_in_its_shell": "p", "on_the_replaced_atom_when_undoped_percent": 0.7}, "scattering_potential_for_electrons_eV_ang3": 94.0, "impurity_bands_in_the_gap": [{"mean_eV": 0.79, "range_eV": [0.57, 0.86], "filled_percent": 100, "on_the_dopant_percent": 34, "on_its_neighbours_percent": 22, "can_hold_electrons": 2}, {"mean_eV": 1.14, "range_eV": [0.9, 1.89], "filled_percent": 100, "on_the_dopant_percent": 33, "on_its_neighbours_percent": 21, "can_hold_electrons": 2}, {"mean_eV": 1.57, "range_eV": [1.17, 1.89], "filled_percent": 100, "on_the_dopant_percent": 33, "on_its_neighbours_percent": 21, "can_hold_electrons": 2}], "dopant's_own_levels": [{"shell": "p", "lies": "in the gap", "mean_eV": 1.16, "range_eV": [0.58, 1.89], "filled_percent": 100, "on_the_dopant_percent": 33}], "energies_looked_at_eV": [-1.2, 6.6], "notes": ["The cell's own gap is narrower than that between these edges, since other states lie between them."]}, "LAK, a meta-GGA made for gaps and bonding": {"k_mesh": "6×6×6, shifted off Γ", "spin": "It was run without spin.", "outcome": "It gives no free carriers.", "undoped_gap_eV": 3.008, "gap_change_eV": 0.096, "conduction_edge": {"shift_eV": -0.113, "weight_kept_percent": 88, "on_the_dopant_percent": 5.5, "split_between": [{"shift_eV": -0.157, "weight_percent": 69}, {"shift_eV": 0.053, "weight_percent": 19}]}, "valence_edge": {"shift_eV": -0.208, "weight_kept_percent": 79, "on_the_dopant_percent": 1.1, "split_between": [{"shift_eV": -0.208, "weight_percent": 79}, {"shift_eV": 1.647, "weight_percent": 14}]}, "gap_between_the_cell's_filled_and_empty_bands_at_the_k_points_run_eV": 1.205, "conduction_band_at_the_level_that_one_electron_for_each_dopant_would_reach": {"slope_over_the_undoped_band's": 0.97, "at_each_pair_of_k_points": [0.97, 0.99, 0.96, 0.97], "with_only_the_seven_nearest_put_down_to_the_array": 0.95, "with_the_array's_own_slowing": 0.75, "weight_kept_percent": 66, "on_the_dopant_percent": 5.3, "mostly_in_its_shell": "p", "on_the_replaced_atom_when_undoped_percent": 0.7}, "impurity_bands_in_the_gap": [{"mean_eV": 0.82, "range_eV": [0.61, 0.88], "filled_percent": 100, "on_the_dopant_percent": 33, "on_its_neighbours_percent": 24, "can_hold_electrons": 2}, {"mean_eV": 1.15, "range_eV": [0.93, 1.85], "filled_percent": 100, "on_the_dopant_percent": 32, "on_its_neighbours_percent": 22, "can_hold_electrons": 2}, {"mean_eV": 1.56, "range_eV": [1.18, 1.85], "filled_percent": 100, "on_the_dopant_percent": 32, "on_its_neighbours_percent": 22, "can_hold_electrons": 2}], "dopant's_own_levels": [{"shell": "p", "lies": "in the gap", "mean_eV": 1.17, "range_eV": [0.62, 1.85], "filled_percent": 100, "on_the_dopant_percent": 33}], "energies_looked_at_eV": [-1.2, 6.6], "notes": ["The cell's own gap is narrower than that between these edges, since other states lie between them."]}, "agreement": "The methods agree on the number of free carriers. At the undoped lattice the gap widens in HSE06, r²SCAN, TASK and LAK."}, "run_times": ["PBEsol relaxation of a doped cell in VASP, 12 runs (72 atoms): 142 to 519 s each on 8 vCPUs (AMD EPYC, Intel Xeon).", "r²SCAN relaxation of a doped cell in VASP, 2 runs (72 atoms): 470 to 756 s each on 16 vCPUs (AMD EPYC).", "r²SCAN relaxation of a doped cell in VASP (72 atoms): 777 s on 32 vCPUs (Intel Xeon).", "r²SCAN stress of the doped cell in VASP (72 atoms): 1,092 s on 32 vCPUs (AMD EPYC).", "r²SCAN stress of the undoped cell in VASP (72 atoms): 927 s on 32 vCPUs (AMD EPYC).", "r²SCAN bands of the doped cell in VASP (72 atoms): 788 s on 32 vCPUs (AMD EPYC).", "r²SCAN bands of the undoped cell in VASP (72 atoms): 363 s on 32 vCPUs (AMD EPYC).", "TASK bands of the doped cell in VASP (72 atoms): 644 s on 32 vCPUs (AMD EPYC).", "TASK bands of the undoped cell in VASP (72 atoms): 345 s on 32 vCPUs (Intel Xeon).", "LAK bands of the doped cell in VASP (72 atoms): 534 s on 32 vCPUs (AMD EPYC).", "LAK bands of the undoped cell in VASP (72 atoms): 442 s on 32 vCPUs (AMD EPYC).", "HSE06 bands of the doped cell in VASP (72 atoms): 2,481 s on 32 vCPUs (AMD EPYC).", "HSE06 bands of the undoped cell in VASP (72 atoms): 2,150 s on 32 vCPUs (AMD EPYC)."]}